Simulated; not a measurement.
{"series": "Crystals in Pm-3m with 1 Cu and 1 X in the primitive cell (further candidates)", "what_changes": "the element X, and at times its site or the structure's type", "about": "These values are gathered from the members' own records, and the series may have further members that aren't given here. A pair of members is compared in the methods that have both. The methods disagree on it if two put it in opposite orders, each by more than any stated margin, and it's otherwise too close to tell if one is within that margin. Signs are counted likewise. A percentage is null where the mean size is within the margin. Agreement between methods doesn't show that they're right.", "quantities": [{"quantity": "the mean ρλ at 295 K, in 1e-16 Ω m²", "methods_and_checks": ["Plane-wave PAW DFT, on perfect crystals, each at its functional's own 0 K lattice."], "members": [{"member": "CuBe (space group Pm-3m)", "r²SCAN": 6.35, "PBEsol": 6.32, "RPBE": 6.56, "r²SCAN with spin–orbit coupling": 6.35, "LAK": 6.35, "TASK": 6.34, "HSE06": 6.34}, {"member": "ScCu (space group Pm-3m)", "note": "In HSE06 the program warned of a possible lower state, with a gap or unpaired spins, though true metals can get that warning too. A search of the primitive cell found none.", "r²SCAN": 9.32, "PBEsol": 9.51, "RPBE": 9.98, "r²SCAN with spin–orbit coupling": 9.34, "LAK": 8.87, "TASK": 8.96, "HSE06": 9.0}, {"member": "CuZn (space group Pm-3m)", "r²SCAN": 7.13, "PBEsol": 7.05, "RPBE": 7.4, "r²SCAN with spin–orbit coupling": 7.12, "LAK": 7.19, "TASK": 7.15, "HSE06": 7.12}, {"member": "PdCu (space group Pm-3m)", "r²SCAN": 9.81, "PBEsol": 8.64, "RPBE": 10.2, "r²SCAN with spin–orbit coupling": 10.0, "LAK": 11.0, "TASK": 10.7, "HSE06": 12.4}], "agreement": {"margin": 0.05, "all methods": {"on_each_member's_sign": {"agree": 4, "disagree": 0}, "on_each_pair's_order": {"agree": 5, "disagree": 1}}, "PBEsol against r²SCAN": {"on_each_member's_sign": {"agree": 4, "disagree": 0}, "on_each_pair's_order": {"agree": 5, "disagree": 1}, "mean_difference": -0.272, "mean_absolute_difference_as_percent_of_the_mean_size": 4.5, "mean_absolute_difference_in_changes_between_members_as_percent_of_their_mean_size": 32.9}, "RPBE against r²SCAN": {"on_each_member's_sign": {"agree": 4, "disagree": 0}, "on_each_pair's_order": {"agree": 6, "disagree": 0}, "mean_difference": 0.382, "mean_absolute_difference_as_percent_of_the_mean_size": 4.7, "mean_absolute_difference_in_changes_between_members_as_percent_of_their_mean_size": 11.7}, "r²SCAN with spin–orbit coupling against r²SCAN": {"on_each_member's_sign": {"agree": 4, "disagree": 0}, "on_each_pair's_order": {"agree": 6, "disagree": 0}, "mean_difference": 0.05, "mean_absolute_difference_as_percent_of_the_mean_size": 0.7, "mean_absolute_difference_in_changes_between_members_as_percent_of_their_mean_size": 4.9}, "LAK against r²SCAN": {"on_each_member's_sign": {"agree": 4, "disagree": 0}, "on_each_pair's_order": {"agree": 6, "disagree": 0}, "mean_difference": 0.2, "mean_absolute_difference_as_percent_of_the_mean_size": 5.2, "mean_absolute_difference_in_changes_between_members_as_percent_of_their_mean_size": 39.6}, "TASK against r²SCAN": {"on_each_member's_sign": {"agree": 4, "disagree": 0}, "on_each_pair's_order": {"agree": 6, "disagree": 0}, "mean_difference": 0.135, "mean_absolute_difference_as_percent_of_the_mean_size": 3.9, "mean_absolute_difference_in_changes_between_members_as_percent_of_their_mean_size": 30.1}, "HSE06 against r²SCAN": {"on_each_member's_sign": {"agree": 4, "disagree": 0}, "on_each_pair's_order": {"agree": 6, "disagree": 0}, "mean_difference": 0.562, "mean_absolute_difference_as_percent_of_the_mean_size": 9.0, "mean_absolute_difference_in_changes_between_members_as_percent_of_their_mean_size": 69.5}}}, {"quantity": "the bulk's mean phonon-limited resistivity at 295 K, in µΩ cm", "methods_and_checks": ["Plane-wave PAW DFT, on perfect crystals, each at its functional's own 0 K lattice. The linearised Boltzmann equation was solved with harmonic phonons and their couplings from density-functional perturbation theory. It leaves out thermal expansion, anharmonicity, defects, and scattering by other electrons or by spins. A mean resistivity is that of the mean conductivity. A mean free path is the Fermi surface's ρλ over the resistivity, unless it's weighted by the current. This method missed its lab check. At room temperature the main method differed from the measured phonon-limited resistivities of 10 compounds by a factor of 1.6 on average (7 too low). Studies of one compound can differ by 70%. It differed from 16 less certain values, most of which include defects' resistance, by a factor of 1.9 on average (15 too low)."], "members": [{"member": "CuBe (space group Pm-3m)", "r²SCAN": 3.84, "PBEsol": 3.99, "RPBE": 4.4}, {"member": "ScCu (space group Pm-3m)", "r²SCAN": 22.6, "PBEsol": 21.2, "RPBE": 19.3}, {"member": "CuZn (space group Pm-3m)", "r²SCAN": 3.87, "PBEsol": 4.16, "RPBE": 4.97}, {"member": "PdCu (space group Pm-3m)", "r²SCAN": 3.76, "PBEsol": 4.41, "RPBE": 4.45, "r²SCAN with spin–orbit coupling": 3.91}], "agreement": {"margin": 0.05, "all methods": {"on_each_member's_sign": {"agree": 4, "disagree": 0}, "on_each_pair's_order": {"agree": 3, "disagree": 2, "too_close_to_tell": 1}}, "PBEsol against r²SCAN": {"on_each_member's_sign": {"agree": 4, "disagree": 0}, "on_each_pair's_order": {"agree": 3, "disagree": 2, "too_close_to_tell": 1}, "mean_difference": -0.0775, "mean_absolute_difference_as_percent_of_the_mean_size": 7.3, "mean_absolute_difference_in_changes_between_members_as_percent_of_their_mean_size": 11.1}, "RPBE against r²SCAN": {"on_each_member's_sign": {"agree": 4, "disagree": 0}, "on_each_pair's_order": {"agree": 4, "disagree": 0, "too_close_to_tell": 2}, "mean_difference": -0.238, "mean_absolute_difference_as_percent_of_the_mean_size": 16.6, "mean_absolute_difference_in_changes_between_members_as_percent_of_their_mean_size": 23.6}}}, {"quantity": "the mean resistivity of a 10 nm square line with diffuse walls at 295 K, in µΩ cm", "methods_and_checks": ["Plane-wave PAW DFT, on perfect crystals, each at its functional's own 0 K lattice. Each film or square line is a flawless single crystal at 295 K, with the bulk's bands, and with walls that are assumed to scatter every electron diffusely. Grain boundaries, liners, surface states and confinement are left out, so the narrowest widths only show that model's limit. It's solved in the relaxation-time approximation, in which each state takes the transport time of the nearest patch of the Fermi surface in the bulk's full Boltzmann solution for scattering by phonons. A mean is over 192 evenly spread orientations, as for long grains in series. This model passed its lab check on elemental metals' films. With diffuse faces the main method differed from 16 measured rises in resistivity of thin single-crystal films, of 6 elemental metals and nearly all from one laboratory, by 39% on average (12 too low), where our limit for passing is 50%, and gave about half of the one magnet's. It differed from 12 less certain values by a factor of 1.5 on average. An earlier study of this model missed a stricter limit on more films. Lines are unchecked. No compound has a firm check."], "members": [{"member": "CuBe (space group Pm-3m)", "r²SCAN": 10.1, "PBEsol": 10.2, "RPBE": 10.8}, {"member": "ScCu (space group Pm-3m)", "r²SCAN": 31.3, "PBEsol": 30.2, "RPBE": 28.8}, {"member": "CuZn (space group Pm-3m)", "r²SCAN": 10.8, "PBEsol": 11.0, "RPBE": 12.2}, {"member": "PdCu (space group Pm-3m)", "r²SCAN": 13.9, "PBEsol": 13.6, "RPBE": 15.1, "r²SCAN with spin–orbit coupling": 14.4}], "agreement": {"margin": 0.2, "all methods": {"on_each_member's_sign": {"agree": 4, "disagree": 0}, "on_each_pair's_order": {"agree": 6, "disagree": 0}}, "PBEsol against r²SCAN": {"on_each_member's_sign": {"agree": 4, "disagree": 0}, "on_each_pair's_order": {"agree": 6, "disagree": 0}, "mean_difference": -0.275, "mean_absolute_difference_as_percent_of_the_mean_size": 2.6, "mean_absolute_difference_in_changes_between_members_as_percent_of_their_mean_size": 6.4}, "RPBE against r²SCAN": {"on_each_member's_sign": {"agree": 4, "disagree": 0}, "on_each_pair's_order": {"agree": 6, "disagree": 0}, "mean_difference": 0.2, "mean_absolute_difference_as_percent_of_the_mean_size": 8.8, "mean_absolute_difference_in_changes_between_members_as_percent_of_their_mean_size": 18.3}}}]}